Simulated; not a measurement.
{"formula": "Mg6CuZn", "space_group": "I4/mmm", "property": "plasma frequency and Fermi velocity", "method": {"name": "r²SCAN", "program": "The DFT code and BoltzTraP2 26.3.1", "known_error": "In our tests on 28 metals, its plasma frequencies missed the measured ones by 13% in the median and were mostly too high, most of all in the magnets Fe and FeSn, at 1.7 and 2.6 times the measured."}, "notes": ["BoltzTraP2 interpolated the bands from 840 irreducible k-points. The sums over the Fermi surface are at 300 K, without spin–orbit coupling. The plasma frequency is Drude's, unscreened. All electrons are taken to have one mean free path λ, which isn't calculated. Correlations that make electrons heavier are left out."], "values": {"plasma_frequency_eV": 7.5, "rms_fermi_velocity_1e5_m_per_s": 10.9, "resistivity_times_mean_free_path_1e-16_ohm_m2": 10.0, "lowest_plasma_frequency_eV": 7.49, "highest_plasma_frequency_eV": 7.51, "resistivity_times_mean_free_path_along_best_axis_1e-16_ohm_m2": 10.0, "resistivity_times_mean_free_path_along_worst_axis_1e-16_ohm_m2": 10.0}, "structure": {"cell": {"a": 4.522, "c": 15.166}, "sites": [["Mg", "4e", 0, 0, 0.2493], ["Mg", "8g", 0, 0.5, 0.1045], ["Cu", "2a", 0, 0, 0], ["Zn", "2b", 0, 0, 0.5]], "relaxed_in": "r²SCAN", "starting_structure": "a calculated one from the Alexandria database"}, "ground_state": {"method": "r²SCAN", "program": "dft", "energy_above_hull_meV_per_atom": 56, "magnetic_order": "none"}, "notes_on_the_results": {"notes": ["The plasma frequency is 7.49 eV in the ab plane and 7.51 along c, with a root mean square of 7.50. On their own k-mesh, these sums have 0.35 states per eV and atom at the Fermi level."]}, "run_times": {"this_property": ["r²SCAN single point with band energies (8 atoms, 288 k-points, bands at 60 k-points): 12 s on 4 vCPUs (AMD EPYC).", "r²SCAN single point with band energies, 6 runs (8 atoms, 288 k-points): from 6 s (bands at 161 k-points) to 12 s (bands at 840 k-points) on 16 vCPUs (AMD EPYC), summing to 53 s.", "BoltzTraP2, band interpolation and Boltzmann transport, 4 runs (8 atoms, 6 bands): from 10 s (335 irreducible k-points) to 14 s (840 irreducible k-points) on 4 vCPUs (AMD EPYC), summing to 46 s.", "Together these used 18 vCPU-minutes."]}}